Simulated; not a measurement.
{"formula": "Sr2B5O9(OH)", "space_group": "P2_1/c", "property": "orbital make-up of the electronic states", "method": {"name": "r²SCAN, with Löwdin's projections of the states", "program": "our DFT code", "known_error": "In our tests on 61 crystals, our DFT code and VASP agreed within 0.05 eV on a centre and 1 point on a share nine times in ten, but another choice of orbitals often changes a share by 10 to 60% of itself, and typically moves a centre by 0.1 eV, or by 0.3 for an early metal's d and 0.7 for a metal's p."}, "notes": ["Our DFT code projects the states on free atoms' orbitals, made orthogonal by Löwdin's method, and our own script averages over energy, so counts and shares are approximate.", "A shell's centre is the mean energy of the middle 80% of its filled states, over all its element's atoms, and its marks are the means around their 10% and 90% points. Its count includes its share of the bonds, so a formally empty shell has one too.", "What a shell has below the lowest energy that is counted, as in the 2s bands of N, O and F, is left out, so its count can be short.", "Energies are from the valence-band top, and states are counted down to −12 eV. A shell may have gaps between its marks, so its centre is a mean and needn't be a level. Weight in a distant band can pull a mark far out, and the centre too.", "The shares of the highest filled and the lowest empty state are means over any states that are degenerate with them. Those within 0.3 eV can differ, since a flatter band nearby can outweigh that state.", "The empty d shell of Sr is projected on for the shares, and not for the counts.", "The d shell of Sr is wide enough to take in part of the neighbours' states, so its weight in the filled states can be too high.", "The remaining notes are on the crystal's structure and ground state.", "The gap in r²SCAN is typically 20 to 30% too narrow, by our tests."], "caution": "Some of these results are doubtful; see the notes after them.", "structure": {"cell": {"a": 6.493, "b": 8.415, "c": 14.206, "beta": 94.39}, "sites": [["Sr", "4e", 0.0211, 0.1581, 0.1087], ["Sr", "4e", 0.4517, 0.5018, 0.2262], ["H", "4e", 0.0863, 0.5135, 0.0634], ["B", "4e", 0.0342, 0.659, 0.6849], ["B", "4e", 0.0732, 0.0548, 0.3202], ["B", "4e", 0.3061, 0.2242, 0.8931], ["B", "4e", 0.3138, 0.6844, 0.5658], ["B", "4e", 0.4595, 0.2042, 0.0623], ["O", "4e", 0.0601, 0.6822, 0.2211], ["O", "4e", 0.0629, 0.045, 0.6198], ["O", "4e", 0.1192, 0.6474, 0.5854], ["O", "4e", 0.1459, 0.5445, 0.7447], ["O", "4e", 0.1823, 0.113, 0.8344], ["O", "4e", 0.2538, 0.1119, 0.3758], ["O", "4e", 0.298, 0.1852, 0.9947], ["O", "4e", 0.3409, 0.7083, 0.4706], ["O", "4e", 0.4303, 0.2132, 0.1537], ["O", "4e", 0.473, 0.7005, 0.6326]], "relaxed_in": "r²SCAN", "starting_structure": "a measured one from the Crystallography Open Database"}, "values": {"filled_shells": {"H 1s": {"electrons_per_atom": 0.3, "centre_eV": -6.3, "lower_mark_eV": -7.7, "upper_mark_eV": -3.4}, "B 2p": {"electrons_per_atom": 1.1, "centre_eV": -5.13, "lower_mark_eV": -7.5, "upper_mark_eV": -2.3}, "O 2p": {"electrons_per_atom": 5.0, "centre_eV": -2.91, "lower_mark_eV": -7.1, "upper_mark_eV": -0.5}}, "shares_within_0.3_eV_of_the_valence_band_top_percent": {"O 2p": 95, "Sr 4d": 2, "B 2p": 1, "the rest": 2}, "shares_within_0.3_eV_of_the_conduction_band_bottom_percent": {"Sr 4d": 17, "H 1s": 10, "O 2p": 7, "B 2p": 4, "the rest": 61}, "shares_of_the_highest_filled_state_percent": {"O 2p": 97, "Sr 4d": 1, "the rest": 2}, "shares_of_the_lowest_empty_state_percent": {"Sr 4d": 16, "H 1s": 9, "O 2p": 5, "B 2p": 3, "the rest": 67}}, "ground_state": {"method": "r²SCAN", "program": "our DFT code", "energy_above_hull_meV_per_atom": 0, "magnetic_order": "none"}, "notes_on_the_results": {"notes": ["The rest of the states lies in shells that aren't named, such as most elements' outer s, or in no orbital, as between the atoms. At the conduction-band bottom it is so large that the named shells are a poor description. Most metals' empty p shells aren't projected on, so their neighbours' counts and shares take in part of that weight."]}, "run_times": {"this_property": ["Our DFT code, r²SCAN single point with density of states, 2 runs (72 atoms, 36 k-points, 252-point k-mesh for the density of states): 3.6 to 3.8 min each on 16 vCPUs (AMD EPYC).", "Of these, the runs added for the analysis of the shells (methods run: r²SCAN) used 58 vCPU-minutes.", "Of these, the runs added for the analysis of the band edges (methods run: r²SCAN) used 61 vCPU-minutes.", "A calculation may also rest on runs that weren't added for it."]}}